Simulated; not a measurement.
{"formula": "In2SnTe", "space_group": "I-42d", "property": "band gap", "method": {"name": "HSE06, without phonons or spin–orbit coupling, but for the values that name the coupling", "program": "dft"}, "notes": ["The change that spin–orbit coupling makes to the gap is from HSE06 made self-consistent with it.", "The gap with the coupling is the one to compare with measurement.", "In our tests on 16 gaps under 4 eV, HSE06 with the coupling was 0.2 eV narrower than measured on average, and it can be 1 eV narrower in an ionic crystal."], "caution": "Some of these results are doubtful; see the notes after them.", "values": {"band_gap_eV": 0.34, "gap_type": "direct", "valence_top_at": "Γ", "conduction_bottom_at": "Γ", "least_direct_gap_eV": 0.34, "band_gap_with_spin_orbit_eV": 0.14, "least_direct_gap_with_spin_orbit_eV": 0.14}, "structure": {"cell": {"a": 6.566, "c": 13.314}, "sites": [["In", "8d", 0.2298, 0.25, 0.125], ["Sn", "4a", 0, 0, 0], ["Te", "4b", 0, 0, 0.5]], "relaxed_in": "r²SCAN+rVV10", "starting_structure": "a calculated one from the Alexandria database"}, "ground_state": {"method": "r²SCAN+rVV10", "program": "dft", "energy_above_hull_meV_per_atom": 21, "band_gap_eV": 0.12, "band_gap_with_spin_orbit_eV": 0.0, "magnetic_order": "none"}, "notes_on_the_results": {"notes": ["In so narrow a gap the coupling may have inverted the bands, which this calculation doesn't check."], "on_the_method": {"known_error": "In our tests on 27 semiconductors to which it gave under 1 eV, HSE06 missed the measured gap by 0.2 eV on average."}}, "run_times": {"this_property": ["HSE06 single point with band energies, 5 runs (8 atoms): from 38 s (32 k-points, bands at 3 k-points) to 2.9 min (75 k-points, bands at 1 k-point) on 16 vCPUs (AMD EPYC), summing to 6.3 min.", "HSE06 single point (8 atoms, 32 k-points): 21 s on 16 vCPUs (AMD EPYC).", "HSE06+SOC single point (8 atoms, 32 k-points): 3.7 min on 16 vCPUs (AMD EPYC).", "HSE06+SOC single point with band energies, 3 runs (8 atoms, 32 k-points, bands at 3 k-points): 3.1 to 4.0 min each on 32 vCPUs (AMD EPYC), summing to 10 min.", "Together these used 8.3 vCPU-hours."]}}